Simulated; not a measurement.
{"formula": "KYCl4", "space_group": "P2/c", "property": "refractive index and optical absorption", "method": {"name": "r²SCAN+rVV10 by independent particles, moved to HSE06's gap, without excitons, local fields, phonons or spin–orbit coupling", "program": "dft", "known_error": "In our tests on 54 crystals with direct gaps over 1.2 eV, it missed the refractive index measured below the gap by 3% on average, while Abbe numbers were about a quarter too high, and absorption near the edge was often only half the measured."}, "notes": ["The onsets rest on HSE06's gap, which is too narrow in such halides, and leave out excitons, which lower a real edge and so take back part of that error. In our tests on five, that gap lay from 1.5 eV under the measured edge of absorption to 0.3 above it.", "Coordinates of k are in the reciprocal axes of the conventional cell.", "The remaining notes are on the crystal's structure and ground state.", "The gap of a halide in r²SCAN+rVV10 is typically 25 to 35% too narrow, by our tests."], "caution": "The crystal's structure or ground state is in some doubt; see the notes after the results.", "values": {"refractive_index_at_long_wavelengths": 1.67, "electronic_permittivity": 2.8, "refractive_index_at_589_nm": 1.7, "refractive_index_at_589_nm_by_polarisation": {"at 19° from c": 1.67, "along b": 1.7, "at 28° from a": 1.72}, "birefringence_at_long_wavelengths": 0.04, "birefringence_at_589_nm": 0.044, "abbe_number": 41, "onset_of_direct_absorption_at_1_per_μm_eV": 6.33, "onset_above_band_gap_eV": 0.15, "onset_of_direct_absorption_at_10_per_μm_eV": 6.45, "direct_absorption_at_589_nm_per_μm": 0, "efficiency_of_an_ideal_solar_cell_0.5_μm_thick_by_direct_absorption_percent": 0.0}, "structure": {"cell": {"a": 7.017, "b": 7.224, "c": 7.06, "beta": 98.89}, "sites": [["K", "2e", 0, 0.2224, 0.25], ["Y", "2f", 0.5, 0.6726, 0.25], ["Cl", "4g", 0.2602, 0.0847, 0.6063], ["Cl", "4g", 0.2761, 0.427, 0.009]], "relaxed_in": "r²SCAN+rVV10", "starting_structure": "a calculated one, made by putting other elements into a structure from the Materials Project or the Crystallography Open Database and relaxing it with the learned potential PET-OMat"}, "ground_state": {"method": "r²SCAN+rVV10", "program": "dft", "energy_above_hull_meV_per_atom": 47, "magnetic_order": "none"}, "notes_on_the_results": {"notes": ["Every transition is moved up by 0.92 eV, which makes the least direct gap 6.28 eV, as in HSE06. The band gap in HSE06 is 6.18 eV, and without phonons nothing is absorbed between the two.", "The transition across r²SCAN+rVV10's least direct gap, at the zone-boundary point k = (0, 0.5, 0), is forbidden or nearly so: its Kane energy 2|p|²/m is under 0.01 eV. The first transition at that point whose mean Kane energy is 1 eV or more lies 0.73 eV higher.", "Some polarisation reaches 1 per μm at 6.31 eV, and at 6.46 eV all of them do, a spread of 0.15 eV. The first polarisation lies at 33° from a and the last at 16° from c, 81° apart.", "Up to 13 eV, the mean ε₂, smoothed by 0.1 eV, has peaks of 2.7 at 6.9 eV, 3.0 at 7.8 eV and 3.9 at 9.2 eV.", "The remaining notes are on the crystal's structure and ground state.", "The crystal's relaxation moved far from the starting structure.", "Another structure of this formula, one built by analogy with a form of NaYCl₄, in space group P-1, lies 31 meV per atom below the crystal."]}, "run_times": {"this_property": ["HSE06 single point with band energies (12 atoms, 3×3×3 k-mesh, bands at 7 k-points): 23 s on 16 vCPUs (Intel Xeon).", "r²SCAN+rVV10 single point with independent-particle optics (12 atoms, 48 k-points, 121 bands, k·p interpolation between the k-points): 99 s on 4 vCPUs (Intel Xeon).", "r²SCAN+rVV10 single point with independent-particle optics (12 atoms, 48 k-points, 1 k-point for the optics, 45 empty bands): 47 s on 4 vCPUs (Intel Xeon).", "Together these used 16 vCPU-minutes."]}}